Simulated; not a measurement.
{"material": "amorphous SiO₂/largely crystalline HfO₂ with an oxide layer of 75% Ti and 25% Bi", "family": "dipole layers between amorphous silica and largely crystalline hafnia", "design": {"dopant": "Ti", "codopant": "Bi", "share": 25}, "added_cations_1e14_per_cm2": {"Bi": 1.81, "Ti": 5.44}, "method": "Learned potentials made this structure. NEP89 quenched the two films, and PET-MAD relaxed them, and then, with every mass set to 25 u, melted the middle of the stack at 5000 K, held it at 3200 K for 4.5 ps, cooled it to 1400 K in 9 ps and then to 100 K, and relaxed it. r²SCAN at 500 eV (PAW, Γ point, dipole correction) then relaxed it for up to 12 steps, towards 0.12 eV/Å. Atoms tagged 0 stayed where the potentials put them, and those tagged 2 moved as one body. The undoped stacks' and crystalline oxides' values were calculated beforehand in the DFT code, with the same PAW files. A threshold shift is the vacuum step of a blank, which is the same stack with a layer of HfO₂, less this stack's.", "check_against_measurements": "This method missed its check: for six elements, differences between mean shifts were 0.32 V off, where 0.25 was allowed and predicting no change gives 0.44. That supports a large change's direction, and not its size. The other quantities are unchecked. No measured shift was compared for Bi. Measured with Ti alone, in other stacks: about +0.25 V for 1 nm of its oxide (Maeng et al., Applied Physics Letters 96, 082905, 2010).", "limits": "There is no silicon channel, gate metal or fixed charge, and the layer was put at the interface by hand. The potentials have no explicit long-range electrostatics. PET-MAD's energies favour large dipoles more than r²SCAN's do, so it probably exaggerates differences between layers. The slab's free faces can set its gap. The melt's height is fixed by an assumed volume for each oxide, which the added thickness mostly repeats.", "note": "This is one small glass. Its step scatters from glass to glass by 0.6 to 1.2 V, depending on the layer, so only the mean of many is a prediction. A state's shares are as the DFT code divides it among the atoms, and another division would give other shares.", "zero_of_the_shifts": "The blank only adds HfO₂ to HfO₂, which should shift nothing, yet its vacuum step lies 0.26 ± 0.05 V from that of the stack with no layer, for an unknown cause. So the zero of these shifts is unsure by about that much, and those from the blank were mostly more negative than the measured ones.", "threshold_shift_of_all_cells_V": {"mean": -0.28, "standard_error": 0.057, "cells": 126, "mean_from_the_stack_with_no_layer": -0.018}, "r2SCAN": {"vacuum_step_hafnia_less_silica_eV": -1.841, "slab_gap_eV": 3.17, "highest_filled_state_shares": {"O": 0.92, "Si": 0.02, "Hf": 0.0, "Ti": 0.02, "Bi": 0.04}, "lowest_empty_state_shares": {"O": 0.2, "Si": 0.0, "Hf": 0.03, "Ti": 0.76, "Bi": 0.0}, "threshold_shift_V": 1.044, "largest_force_left_eV_per_angstrom": 0.071, "dopants": {"Bi": {"effective_coordination_number": 3.56, "oxygen_bond_angstrom": 2.169, "share_of_its_oxygens_on_Si": 0.71, "share_of_its_oxygens_on_Hf": 0.14}, "Ti": {"effective_coordination_number": 4.33, "oxygen_bond_angstrom": 1.863, "share_of_its_oxygens_on_Si": 0.32, "share_of_its_oxygens_on_Hf": 0.59}}, "Si_O_Si_bridges": 41, "oxygens_on_one_Si": 14, "O_O_bonds": 0}, "structure_from_the_learned_potentials": {"cell_angstrom": [10.5, 10.5, 29.0], "elements": "O Si O O Si O O O Si O O O Si Si O O Si O O Si Si Si O O O O O O O Si Si O O Si O Si Si O Si O O O O O O O Si O O Si O Si O Si O Si O O O Si O O O Si O O Si Si O O O O O O Hf O O Hf O Hf O Hf O O Hf O O O O O O Hf O O Hf Hf O O Hf O Hf O O O O O O Hf Hf Hf O Hf O Hf Hf O Hf O O O O Hf O O O Hf Hf O O Hf O O O Hf O O Hf O O O Hf O O O O O Ti O O O Ti Ti O O O O O Bi O Bi O Ti O Ti O O Ti", "tags": "11101001111001111000000001101101110011010000100011111010011010010000101122212222121121212211212111112211211111222112112211221221122212111222122111111111111111111111111", "positions_angstrom": [[0.033, 7.891, 19.945], [10.48, 7.752, 13.828], [5.99, 6.192, 9.129], [5.727, 4.44, 7.321], [2.787, 7.927, 11.037], [9.86, 3.636, 5.922], [4.069, 10.345, 7.66], [7.346, 9.278, 12.711], [0.976, 10.45, 14.775], [6.828, 3.798, 9.644], [9.202, 9.464, 10.598], [3.89, 1.062, 5.318], [5.192, 7.603, 6.106], [7.171, 2.192, 9.715], [6.158, 1.167, 13.602], [3.295, 5.628, 8.986], [1.691, 5.859, 9.225], [2.062, 2.992, 5.67], [9.553, 6.292, 6.08], [6.739, 4.906, 8.479], [4.602, 10.347, 6.115], [10.162, 10.208, 6.547], [0.714, 2.523, 7.858], [4.682, 3.587, 5.233], [3.867, 2.398, 7.576], [9.365, 7.619, 12.661], [3.436, 0.716, 12.762], [0.279, 1.008, 5.75], [8.683, 1.976, 9.07], [8.458, 8.613, 9.376], [3.622, 2.554, 5.956], [1.602, 7.061, 10.344], [5.007, 9.939, 11.372], [8.405, 8.548, 11.751], [6.201, 0.14, 6.282], [4.479, 6.776, 8.949], [2.716, 6.6, 13.836], [0.548, 1.935, 10.289], [4.22, 1.172, 8.602], [3.393, 1.085, 9.965], [7.399, 4.626, 5.345], [4.439, 8.884, 5.408], [8.222, 4.952, 7.792], [5.248, 6.187, 5.311], [5.848, 1.445, 9.036], [1.017, 6.368, 7.787], [5.783, 4.693, 5.729], [9.318, 7.638, 8.415], [2.447, 3.208, 11.776], [1.02, 3.337, 11.04], [2.384, 9.478, 11.031], [3.517, 0.121, 11.282], [0.577, 9.27, 13.722], [8.778, 4.847, 6.246], [7.668, 7.702, 10.524], [7.301, 9.563, 6.785], [8.658, 9.953, 6.006], [10.33, 10.37, 16.015], [3.009, 7.288, 15.257], [10.303, 7.266, 7.171], [7.223, 1.899, 11.315], [10.142, 0.188, 8.102], [4.367, 7.405, 7.476], [7.127, 2.282, 12.901], [7.586, 9.566, 8.388], [0.325, 8.695, 6.517], [10.347, 1.604, 8.869], [0.586, 2.57, 6.242], [8.579, 2.18, 13.613], [6.732, 8.081, 6.383], [1.029, 4.536, 9.9], [4.152, 7.765, 10.151], [8.7, 9.458, 21.752], [5.2, 6.735, 21.951], [1.701, 8.209, 23.337], [6.688, 8.132, 19.293], [3.442, 1.814, 23.761], [10.447, 0.373, 22.231], [5.194, 4.206, 21.755], [10.447, 5.622, 22.238], [1.332, 2.461, 18.665], [5.203, 8.209, 23.342], [6.978, 2.948, 19.996], [9.234, 4.514, 14.748], [6.948, 0.371, 22.238], [3.474, 5.3, 20.161], [6.946, 1.811, 23.766], [9.147, 2.36, 18.992], [10.45, 9.504, 23.704], [1.698, 6.735, 21.949], [3.62, 5.229, 13.659], [8.603, 4.183, 19.662], [1.697, 1.485, 21.945], [7.409, 8.987, 15.744], [8.694, 2.958, 23.342], [1.71, 9.122, 19.665], [3.49, 8.127, 19.665], [4.986, 7.669, 17.073], [7.226, 1.611, 18.493], [3.432, 2.816, 19.853], [1.695, 2.957, 23.338], [6.954, 9.505, 23.714], [5.087, 8.96, 14.458], [0.961, 1.43, 14.084], [3.45, 7.065, 23.761], [7.133, 6.39, 16.757], [3.404, 0.165, 20.149], [5.153, 3.85, 19.665], [10.45, 1.105, 17.957], [1.914, 4.157, 19.692], [10.447, 1.81, 23.762], [3.448, 5.622, 22.236], [8.699, 6.736, 21.95], [3.095, 8.686, 16.685], [3.298, 1.392, 18.345], [8.697, 1.488, 21.949], [0.126, 6.585, 18.387], [10.344, 10.486, 19.966], [3.452, 9.507, 23.713], [10.452, 7.063, 23.765], [1.363, 3.906, 14.819], [8.65, 9.199, 19.606], [5.206, 9.456, 21.756], [5.198, 1.484, 21.952], [6.987, 5.486, 19.935], [8.701, 8.209, 23.339], [6.948, 5.62, 22.239], [1.597, 7.876, 17.812], [2.907, 2.476, 16.632], [3.448, 0.371, 22.235], [6.938, 4.253, 23.716], [1.704, 9.456, 21.752], [10.488, 5.189, 20.069], [5.194, 2.959, 23.341], [6.992, 0.09, 20.024], [1.718, 10.449, 18.103], [5.005, 9.331, 19.585], [8.689, 4.208, 21.758], [6.952, 7.061, 23.767], [1.695, 4.206, 21.755], [8.06, 4.64, 16.261], [10.44, 4.253, 23.712], [3.443, 4.256, 23.713], [10.392, 2.518, 16.485], [10.458, 3.622, 12.258], [1.48, 5.03, 17.838], [5.703, 10.023, 13.057], [6.373, 3.698, 13.206], [6.312, 6.387, 14.309], [5.259, 2.043, 18.416], [6.036, 7.777, 15.458], [6.115, 6.56, 18.228], [3.237, 7.46, 12.523], [5.178, 5.052, 18.094], [2.385, 10.072, 15.466], [9.132, 7.972, 17.923], [9.158, 5.128, 17.871], [5.503, 5.5, 12.62], [8.578, 10.483, 17.93], [2.985, 2.607, 13.73], [7.401, 2.988, 16.993], [9.044, 8.969, 16.366], [1.092, 6.594, 13.628], [1.425, 3.512, 16.593], [4.341, 10.088, 17.79], [9.832, 7.661, 15.327], [10.137, 3.116, 13.971]]}, "structure_after_r2SCAN": {"cell_angstrom": [10.5, 10.5, 29.0], "elements": "O Si O O Si O O O Si O O O Si Si O O Si O O Si Si Si O O O O O O O Si Si O O Si O Si Si O Si O O O O O O O Si O O Si O Si O Si O Si O O O Si O O O Si O O Si Si O O O O O O Hf O O Hf O Hf O Hf O O Hf O O O O O O Hf O O Hf Hf O O Hf O Hf O O O O O O Hf Hf Hf O Hf O Hf Hf O Hf O O O O Hf O O O Hf Hf O O Hf O O O Hf O O Hf O O O Hf O O O O O Ti O O O Ti Ti O O O O O Bi O Bi O Ti O Ti O O Ti", "tags": "11101001111001111000000001101101110011010000100011111010011010010000101122212222121121212211212111112211211111222112112211221221122212111222122111111111111111111111111", "positions_angstrom": [[-0.292, 8.322, 19.514], [10.394, 7.892, 13.797], [5.987, 6.188, 9.142], [5.727, 4.44, 7.321], [2.741, 7.979, 10.967], [9.86, 3.636, 5.922], [4.069, 10.345, 7.66], [7.344, 9.517, 12.539], [0.894, 10.65, 14.522], [6.824, 3.802, 9.642], [9.256, 9.468, 10.548], [3.89, 1.062, 5.318], [5.192, 7.603, 6.106], [7.156, 2.196, 9.711], [6.041, 1.303, 13.589], [3.296, 5.629, 8.997], [1.688, 5.865, 9.202], [2.062, 2.992, 5.67], [9.553, 6.292, 6.08], [6.739, 4.906, 8.479], [4.602, 10.347, 6.115], [10.162, 10.208, 6.547], [0.714, 2.523, 7.858], [4.682, 3.587, 5.233], [3.867, 2.398, 7.576], [9.239, 7.688, 12.682], [3.458, 0.763, 12.659], [0.279, 1.008, 5.75], [8.672, 1.968, 9.084], [8.47, 8.622, 9.356], [3.622, 2.554, 5.956], [1.575, 7.076, 10.306], [4.973, 10.041, 11.156], [8.384, 8.643, 11.697], [6.201, 0.14, 6.282], [4.479, 6.776, 8.949], [2.659, 6.766, 13.811], [0.542, 1.933, 10.283], [4.22, 1.172, 8.602], [3.308, 1.173, 9.904], [7.399, 4.626, 5.345], [4.439, 8.884, 5.408], [8.222, 4.952, 7.792], [5.248, 6.187, 5.311], [5.837, 1.445, 9.037], [1.017, 6.368, 7.787], [5.783, 4.693, 5.729], [9.318, 7.638, 8.415], [2.402, 3.316, 11.674], [0.961, 3.383, 10.962], [2.34, 9.529, 10.921], [3.462, 0.176, 11.175], [0.45, 9.412, 13.558], [8.778, 4.847, 6.246], [7.638, 7.762, 10.509], [7.301, 9.563, 6.785], [8.658, 9.953, 6.006], [10.192, 10.694, 15.7], [2.971, 7.499, 15.208], [10.303, 7.266, 7.171], [7.152, 1.922, 11.319], [10.142, 0.188, 8.102], [4.367, 7.405, 7.476], [7.044, 2.377, 12.883], [7.586, 9.566, 8.388], [0.325, 8.695, 6.517], [10.347, 1.604, 8.869], [0.586, 2.57, 6.242], [8.483, 2.311, 13.607], [6.732, 8.081, 6.383], [0.978, 4.551, 9.806], [4.135, 7.772, 10.141], [8.426, 9.93, 21.3], [4.926, 7.207, 21.5], [1.427, 8.682, 22.886], [6.456, 8.601, 19.064], [3.168, 2.286, 23.309], [10.173, 0.845, 21.779], [4.92, 4.678, 21.303], [10.173, 6.094, 21.786], [1.05, 2.937, 18.224], [4.928, 8.681, 22.89], [6.725, 3.44, 19.475], [9.086, 4.857, 14.423], [6.674, 0.843, 21.787], [3.19, 5.798, 19.706], [6.672, 2.283, 23.314], [8.871, 2.797, 18.494], [10.176, 9.977, 23.253], [1.424, 7.207, 21.498], [3.588, 5.406, 13.674], [8.371, 4.621, 19.171], [1.423, 1.958, 21.494], [7.238, 9.321, 15.296], [8.42, 3.43, 22.89], [1.345, 9.546, 19.226], [3.211, 8.669, 18.884], [4.94, 8.216, 16.822], [6.941, 2.102, 17.961], [3.142, 3.3, 19.435], [1.421, 3.429, 22.887], [6.68, 9.977, 23.263], [4.991, 8.94, 14.008], [0.934, 1.607, 13.806], [3.176, 7.537, 23.309], [7.005, 6.889, 16.575], [3.194, 0.619, 19.735], [4.875, 4.309, 19.217], [10.209, 1.534, 17.531], [1.637, 4.653, 19.242], [10.173, 2.282, 23.31], [3.174, 6.094, 21.784], [8.425, 7.208, 21.499], [2.963, 8.981, 16.561], [3.066, 1.844, 17.96], [8.423, 1.96, 21.497], [-0.23, 7.018, 17.872], [10.082, 10.945, 19.522], [3.178, 9.979, 23.261], [10.178, 7.535, 23.314], [1.253, 4.173, 14.446], [8.338, 9.673, 19.199], [4.932, 9.928, 21.304], [4.924, 1.956, 21.5], [6.758, 5.964, 19.541], [8.427, 8.681, 22.887], [6.673, 6.093, 21.788], [1.211, 8.33, 17.404], [2.712, 2.907, 16.262], [3.173, 0.844, 21.784], [6.664, 4.725, 23.264], [1.43, 9.928, 21.3], [10.214, 5.651, 19.604], [4.92, 3.431, 22.889], [6.697, 0.6, 19.555], [1.492, 10.907, 17.736], [4.792, 9.849, 19.137], [8.415, 4.68, 21.306], [6.678, 7.533, 23.315], [1.421, 4.678, 21.304], [7.646, 5.114, 15.669], [10.166, 4.725, 23.26], [3.169, 4.728, 23.261], [10.216, 2.857, 15.981], [10.335, 3.709, 12.09], [1.197, 5.491, 17.384], [5.663, 10.195, 12.833], [6.333, 3.834, 13.145], [6.327, 6.345, 14.328], [4.985, 2.58, 17.983], [5.927, 8.024, 15.234], [5.963, 6.994, 18.003], [3.148, 7.572, 12.473], [4.946, 5.55, 17.686], [2.292, 10.293, 15.231], [8.755, 8.441, 17.592], [8.854, 5.503, 17.38], [5.418, 5.612, 12.57], [8.31, 10.927, 17.459], [2.909, 2.671, 13.605], [7.108, 3.437, 16.457], [8.825, 9.393, 16.039], [1.029, 6.758, 13.646], [1.216, 3.926, 16.219], [4.218, 10.644, 17.372], [9.736, 7.884, 15.307], [9.989, 3.364, 13.844]]}, "run_times": ["melt and quench of 2 cells with the learned potential PET-MAD, 64 runs (167 atoms): 2,158 to 6,281 s each on 4 vCPUs (AMD EPYC, Intel Xeon).", "r²SCAN relaxation, 128 runs (167 atoms): 103 to 1,185 s each on 16 vCPUs (AMD EPYC, Intel Xeon).", "HSE06 single point, 4 runs (167 atoms): 488 to 725 s each on 16 vCPUs (AMD EPYC, Intel Xeon)."]}